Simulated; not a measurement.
{"formula": "PF5", "space_group": "I4/m", "property": "relaxed structure and formation energy", "method": {"name": "r²SCAN+rVV10", "program": "dft", "known_error": "On crystals of molecules or chains in our tests, it missed measured formation enthalpies by 0.07 eV per atom and volumes by 3% on average; but in 131 F-rich crystals, r²SCAN+rVV10, mostly without a U, made every volume smaller than the measured one, by 6% on average. Its competing phases and elements may have used any of our builds. Put on one zero, their energies agreed within 0.13 meV per atom in nine of ten, but about one magnetic run in fifty ended in another state."}, "notes": ["A learned potential took the relaxation's first steps, and DFT finished it. No distortion of lower symmetry was looked for, except any that an order of spins or orbitals brings, so the crystal may be unstable against one.", "The hull is built from a list of measured and predicted phases of these elements, in the same method. Most of those were relaxed by a learned potential and then loosely by DFT, which in a few left the potential's cell as it was.", "A label such as F1 counts that element's sites, in the structure's order.", "The formation energy is relative to black P (measured enthalpies usually start from red P or else from white P, which lies higher) and F₂ molecules.", "The gap of a halide in r²SCAN+rVV10 is typically 25 to 35% too narrow, by our tests."], "structure": {"cell": {"a": 6.125, "c": 3.584}, "sites": [["P", "2a", 0, 0, 0], ["F", "2b", 0, 0, 0.5], ["F", "8h", 0.0617, 0.2473, 0]], "relaxed_in": "r²SCAN+rVV10", "before_relaxation": {"source": "a guess, made by putting other elements into another crystal's structure, and relaxing or resizing it with learned potentials", "space_group": "I4/m", "cell": {"a": 6.305, "c": 3.649}, "sites": [["P", "2a", 0, 0, 0], ["F", "2b", 0, 0, 0.5], ["F", "8h", 0.0596, 0.239, 0]]}}, "values": {"formation_energy_eV_per_atom": -2.696, "energy_above_hull_meV_per_atom": 131, "cohesive_energy_eV_per_atom": 4.03, "band_gap_eV": 7.37, "gap_is_direct": false, "least_direct_gap_eV": 7.51, "density_g_per_cm3": 3.11, "volume_Å3_per_atom": 11.2, "magnetic_order": "none", "dimensions_of_bonding": 1, "is_polar": false, "nearest_neighbours_Å": {"P–F": 1.56}, "neighbours": {"P": "6 F (4 at 1.56 and 2 at 1.79 Å)", "F1": "2 P at 1.79 Å (180° apart)", "F2": "1 P at 1.56 Å"}, "lowest_mixture_of_other_formulas": [{"formula": "P2F7", "space_group": "P2_1/m", "share_of_atoms": 0.75, "formation_energy_eV_per_atom": -2.537, "structure_is_by_analogy": true}, {"formula": "F2", "space_group": "Cmce", "share_of_atoms": 0.25, "formation_energy_eV_per_atom": -0.092, "structure_is_from": "the Materials Project"}], "energy_above_that_mixture_meV_per_atom": -770}, "notes_on_the_results": {"notes": ["Through its 6 F, P shares corners with 2 P (P–F–P 180°).", "The strongest bonds, judged by their lengths, form chains, and the shortest contact between those is F–F at 2.88 Å.", "The crystal lies 131 meV per atom above another structure of this formula, one from the Materials Project in space group P6_3/mmc, made of separate PF₅ molecules. That structure has a formation energy of −2.827 eV per atom and 12.5 Å³ per atom, and is listed with 12 atoms in its primitive cell. On its own mesh of k-points, that structure's gap is 8.5 eV in r²SCAN+rVV10.", "The relaxed crystal is itself among the listed phases, one built by analogy with a form of BiF₅.", "No moments survive from a start with parallel spins.", "The band gap is indirect, from a point near k = (0.71, 0.25, 0.03) to Γ. The least direct gap lies at Γ. Here k is in the reciprocal axes of the conventional cell."]}, "run_times": {"relaxation_and_ground_state": ["The learned potential PET-MAD, first guess at the structure, which DFT may not use (6 atoms): 15 s on 4 vCPUs (Intel Xeon).", "r²SCAN+rVV10 single point (6 atoms, 160 k-points, spin-polarised): 7 s on 4 vCPUs (AMD EPYC).", "r²SCAN+rVV10 relaxation (6 atoms, 160 k-points, 9 steps): 10 s on 4 vCPUs (AMD EPYC).", "r²SCAN+rVV10 relaxation (6 atoms, 648 k-points, 2 steps): 5 s on 16 vCPUs (AMD EPYC).", "r²SCAN+rVV10 single point with band energies, 2 runs (6 atoms, 160 k-points): 5 s (bands at 16 k-points) and 7 s (bands at 113 k-points) on 4 vCPUs (AMD EPYC).", "Together these used 4.3 vCPU-minutes."]}}